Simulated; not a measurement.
{"formula": "SmCu2O4", "space_group": "C2/c", "property": "effective masses", "method": {"name": "r²SCAN without spin–orbit coupling or phonons, as the bare bands' conductivity masses, averaged over each edge's carriers at 300 K", "program": "Our DFT code and BoltzTraP2 26.3.1", "known_error": "We have no test on magnets or on bands as narrow as its holes', whose masses depend strongly on the functional, and whose real carriers often hop as small polarons."}, "notes": ["A carrier's mass is the harmonic mean over directions.", "The distance to the next band is the least at one k-point, among the states within 0.1 eV of the edge.", "Real 4f levels, which are left out, can lie within the gap, and then take the place of a band edge.", "The moments are held in their order, which a real crystal may have lost at 300 K. Another order, even of nearly the same energy, can halve or double a heavy mass.", "Coordinates of k are in the reciprocal axes of the conventional cell.", "The remaining notes are on the crystal's structure and ground state.", "Sm is calculated as trivalent, with its 4f electrons held in the core, so their moment and levels are left out. Its PAW file is pslibrary's, regenerated with an added f projector that was set by agreement with VASP.", "Sm's empty 4f level may really lie below the conduction band, and narrow the gap.", "r²SCAN can choose the wrong magnetic order, or give one to a crystal that really has none."], "caution": "Some of these results are doubtful; see the notes after them.", "values": {"electron_mass_mₑ": 1.1, "electron_masses_by_direction_mₑ": {"at 17° from c": 0.73, "along b": 0.87, "at 17° from the normal to the bc plane": 8.5}, "electron_density_of_states_mass_mₑ": 1.6, "effective_density_of_conduction_states_at_300_K_per_cm3": 5.2e+19, "conduction_bottom_at": "zone-boundary point k = (0, 1, 0)", "distance_to_the_next_conduction_band_of_its_spin_eV": 0.46, "hole_mass_mₑ": 5.8, "hole_masses_by_direction_mₑ": {"along b": 3.6, "at 16° from a": 6.4, "at 16° from the normal to the ab plane": 12}, "hole_density_of_states_mass_mₑ": 8.5, "effective_density_of_valence_states_at_300_K_per_cm3": 6.2e+20, "valence_top_at": "near k = (0.37, 0.71, −0.14)", "distance_to_the_next_valence_band_of_its_spin_eV": 0.76}, "structure": {"cell": {"a": 7.978, "b": 9.636, "c": 5.692, "beta": 133.78}, "sites": [["Sm", "4e", 0, 0.3755, 0.25], ["Cu", "4a", 0, 0, 0], ["Cu", "4c", 0.25, 0.25, 0], ["O", "8f", 0.1516, 0.1777, 0.1869], ["O", "8f", 0.2168, 0.4242, 0.1031]], "relaxed_in": "r²SCAN", "starting_structure": "a calculated one from the Materials Project"}, "ground_state": {"method": "r²SCAN", "program": "our DFT code", "energy_above_hull_meV_per_atom": 0, "magnetic_order_without_4f_moments": "antiferromagnetic"}, "notes_on_the_results": {"notes": ["The gap of these bands, 0.42 eV, is well under HSE06's, 1.85, but HSE06 can overstate the gaps of such compounds, so either may be the nearer.", "The real crystal may be a metal, without these band edges.", "The remaining notes are on the crystal's structure and ground state.", "An estimate puts this formula's other structure higher. It rests on a stored DFT result in VASP's r²SCAN, shifted by a fit to the scale of our DFT code's r²SCAN. Only the shift depends on a structure that a learned potential relaxed.", "Without a U, the gap in r²SCAN of a compound with moments on an open d shell can be several times too narrow."]}, "run_times": {"this_property": ["Our DFT code, r²SCAN single point with band energies, 6 runs (14 atoms, 245 k-points, spin-polarised): from 15 s (bands at 1 k-point) to 1.9 min (bands at 182 k-points) on 16 vCPUs (Intel Xeon), summing to 5.0 min.", "BoltzTraP2, band interpolation and Boltzmann transport (14 atoms, 6 bands, 708 irreducible k-points): 21 s on 4 vCPUs (AMD EPYC).", "Together these used 81 vCPU-minutes."]}}